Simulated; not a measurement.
{"formula": "AgPbPuCl6", "space_group": "P4_2nm", "property": "orbital make-up of the electronic states", "method": {"name": "r²SCAN+U (U = 1 eV on Pu), with Löwdin's projections of the states", "program": "dft", "known_error": "We haven't tested it with a U on an f shell, and without a U another choice of orbitals often changes a share by 10 to 60% of itself, and typically moves a centre by 0.1 eV, or by 0.3 for an early metal's d and 0.7 for a metal's p."}, "notes": ["The DFT code projects the states on free atoms' orbitals, made orthogonal by Löwdin's method, and our own script averages over energy, so counts and shares are approximate.", "A shell's centre is the mean energy of the middle 80% of its filled states, over all its element's atoms, and its marks are the means around their 10% and 90% points. Its count includes its share of the bonds, so a formally empty shell has one too.", "Energies are from the valence-band top, and states are counted down to −12 eV, or −17 for Pb 6s, Pb 6p, Pu 6d and Cl 3p. A shell may have gaps between its marks, so its centre is a mean and needn't be a level. Weight in a distant band can pull a mark far out, and the centre too.", "The U lowers the filled states of the shell that it acts on and raises the empty ones, so these figures depend on its size.", "In reality the 5f states of Pu are much changed by spin–orbit coupling and by correlation, which are left out, so their figures are only a rough guide.", "The shares of the highest filled and the lowest empty state are means over any states that are degenerate with them. Those within 0.3 eV can differ, since a flatter band nearby can outweigh that state.", "The rest of the states lies in shells that aren't named, such as most elements' outer s, or in no orbital, as between the atoms. Most metals' empty p shells aren't projected on, so their neighbours' counts and shares take in part of that weight.", "The d shell of Pu is wide enough to take in part of the neighbours' states, so its weight in the filled states can be too high.", "These states are calculated without spin–orbit coupling, which would split Pb 6p.", "The remaining notes are on the crystal's structure and ground state.", "With spin–orbit coupling a gap in r²SCAN+U is usually too narrow, so it needn't be nearer the real one than the gap without.", "r²SCAN+U can choose the wrong magnetic order, or give one to a crystal that really has none."], "caution": "The crystal's structure or ground state is in some doubt; see the notes after the results.", "structure": {"cell": {"a": 6.522, "c": 12.792}, "sites": [["Ag", "2a", 0, 0, 0], ["Pb", "2a", 0, 0, 0.3321], ["Pu", "2a", 0, 0, 0.6652], ["Cl", "4c", 0.1884, 0.1884, 0.8326], ["Cl", "4c", 0.1995, 0.1995, 0.5063], ["Cl", "4c", 0.2037, 0.2037, 0.1585]], "relaxed_in": "r²SCAN+U (U = 1 eV on Pu)", "starting_structure": "a calculated one from the Alexandria database"}, "values": {"filled_shells": {"Ag 4d": {"electrons_per_atom": 9.9, "centre_eV": -1.73, "lower_mark_eV": -3.4, "upper_mark_eV": -0.6}, "Pb 6s": {"electrons_per_atom": 2.0, "centre_eV": -6.65, "lower_mark_eV": -8.0, "upper_mark_eV": -1.3}, "Pb 6p": {"electrons_per_atom": 1.2, "centre_eV": null, "lower_mark_eV": null, "upper_mark_eV": -2.3}, "Pu 6d": {"electrons_per_atom": 1.7, "centre_eV": null, "lower_mark_eV": null, "upper_mark_eV": -2.0}, "Pu 5f": {"electrons_per_atom": 5.2, "centre_eV": -0.48, "lower_mark_eV": -2.1, "upper_mark_eV": 0.0}, "Cl 3p": {"electrons_per_atom": 5.4, "centre_eV": -2.7, "lower_mark_eV": -3.9, "upper_mark_eV": -1.3}}, "shares_within_0.3_eV_of_the_valence_band_top_percent": {"Pu 5f": 84, "Cl 3p": 11, "Ag 4d": 3, "the rest": 1}, "shares_within_0.3_eV_of_the_conduction_band_bottom_percent": {"Pu 5f": 92, "Cl 3p": 5, "Pb 6p": 1, "the rest": 2}, "shares_of_the_highest_filled_state_percent": {"Pu 5f": 98, "Cl 3p": 1}, "shares_of_the_lowest_empty_state_percent": {"Pu 5f": 93, "Cl 3p": 4, "Pb 6p": 1, "the rest": 2}, "other_spins_edge_below_the_valence_band_top_eV": 0.4, "other_spins_edge_above_the_conduction_band_bottom_eV": 1.59, "top_and_bottom_have_opposite_spins": false}, "ground_state": {"method": "r²SCAN+U", "program": "dft", "energy_above_hull_meV_per_atom": 40, "magnetic_order": "ferromagnetic", "kind_of_order_is_decided_in_this_method": false}, "notes_on_the_results": {"notes": ["Part of Pb 6p lies far down, among the s bands, which pull its lower mark down to −14.8 eV, and can pull its centre too, which comes out at −4.99 eV, so neither is given as a value.", "Part of Pu 6d lies far down, among the s bands, which pull its lower mark down to −14.9 eV, and can pull its centre too, which comes out at −5.87 eV, so neither is given as a value.", "The remaining notes are on the crystal's structure and ground state.", "The ground state's moments on plutonium are the spins alone, without the orbital moments that spin–orbit coupling brings. The real moments on plutonium, and their order, may be quite different, or they may vanish.", "The magnetic order is undecided, since the lowest states are too close to rank with confidence.", "The electrons with a U may settle in several states, and this is the lowest that a search found in this cell."]}, "run_times": {"this_property": ["r²SCAN+U single point with density of states (18 atoms, 48 k-points, 405-point k-mesh for the density of states, spin-polarised): 2.6 min on 16 vCPUs (Intel Xeon)."]}}